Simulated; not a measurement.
{"formula": "La3Au3Bi4", "space_group": "I-43d", "property": "Seebeck coefficient against doping and temperature", "of": {"carriers": "electrons"}, "method": {"name": "Boltzmann equation at a constant relaxation time, on HSE06's bands with spin–orbit coupling, as our own script fitted them to its levels and r²SCAN's", "program": "The DFT code and BoltzTraP2 26.3.1", "known_error": "In our tests on 16 doped crystals with gaps under 1 eV in r²SCAN, it missed 66 measured coefficients by 20 μV/K in the median, and nine in ten by under 70."}, "notes": ["BoltzTraP2 interpolated the bands from 121 k-points that symmetry leaves distinct, and misses further points near the edges by about 3 meV.", "The undoped values hang on the gap, and the coefficient above all on the assumption that electrons and holes have the same relaxation time. At 300 K they hold only for a perfect crystal, since a real one's defects can outnumber so few carriers.", "Each mass is that of one parabolic band with as many electrons and the same conductivity or Seebeck coefficient. Those are of the electrons alone, and count the undoped crystal's own among them.", "While one sign of carrier conducts, the coefficient depends on how the relaxation time changes with energy, and not on its length. The second set of values has scattering in proportion to the density of states, which in doped crystals missed measurements by more, nearly always falling short, and sometimes had the wrong sign.", "The highest power factor is sought among the dopings of 10¹⁷ to 10²¹ per cm³ that give the coefficient the carriers' own sign, and leave the Fermi level within 0.5 eV of the gap.", "Doping only moves the Fermi level in the static crystal's bands, which is crude at 10²¹ per cm³. Phonon drag and polarons are left out, and whether the crystal can be so doped or so heated isn't calculated.", "The remaining notes are on the crystal's structure and ground state.", "The ground state's band edges weren't searched for again with spin–orbit coupling, so its gap with that may be too wide. The ground state's two gaps alone don't show whether spin–orbit coupling has inverted the bands.", "Without spin–orbit coupling, the gap in r²SCAN+rVV10 of a compound of Pb, Bi or Po can be far wider than the real one, as it is in PbTe and Bi₂Te₃.", "With spin–orbit coupling a gap in r²SCAN+rVV10 is usually too narrow, unless the bands are inverted, so it needn't be nearer the real one than the gap without."], "structure": {"cell": {"a": 10.334}, "sites": [["La", "12a", 0.375, 0, 0.25], ["Au", "12b", 0.875, 0, 0.25], ["Bi", "16c", 0.0874, 0.0874, 0.0874]], "relaxed_in": "r²SCAN+rVV10", "starting_structure": "a calculated one from the Materials Project"}, "values": {"net_doping_per_cm3": [1e+18, 1e+19, 1e+20, 1e+21], "seebeck_coefficient_microvolt_per_K": {"300 K": [-469, -276, -116, -40], "600 K": [-406, -375, -197, -62], "900 K": [-236, -290, -245, -84]}, "seebeck_coefficient_with_scattering_by_density_of_states_microvolt_per_K": {"300 K": [-397, -207, -63, 16], "600 K": [-420, -300, -122, 8], "900 K": [-286, -283, -169, -13]}, "conductivity_over_relaxation_time_1e18_per_ohm_m_s": {"300 K": [0.12, 1.1, 10, 59], "600 K": [0.19, 0.95, 8.6, 52], "900 K": [1.1, 1.4, 6.9, 44]}, "undoped_seebeck_coefficient_microvolt_per_K": {"300 K": -556, "600 K": -322, "900 K": -227}, "undoped_seebeck_coefficient_with_scattering_by_density_of_states_microvolt_per_K": {"300 K": -798, "600 K": -422, "900 K": -285}, "undoped_conductivity_over_relaxation_time_1e18_per_ohm_m_s": {"300 K": 0.00045, "600 K": 0.14, "900 K": 1.1}, "undoped_carriers_of_each_sign_per_cm3": {"300 K": 3100000000000000.0, "600 K": 1.2e+18, "900 K": 1.2e+19}, "fermi_level_above_the_conduction_band_bottom_eV": {"300 K": [-0.07, -0.01, 0.08, 0.27], "600 K": [-0.18, -0.09, 0.04, 0.25], "900 K": [-0.19, -0.16, -0.02, 0.23]}, "conductivity_mass_in_electron_masses": {"300 K": [0.24, 0.25, 0.28, 0.48], "600 K": [0.3, 0.3, 0.33, 0.54], "900 K": [0.39, 0.39, 0.42, 0.65]}, "seebeck_mass_in_electron_masses": {"300 K": [0.83, 0.84, 0.93, 1.3], "600 K": [0.96, 0.96, 1.0, 1.1], "900 K": [1.0, 1.0, 1.0, 0.99]}, "highest_power_factor_over_relaxation_time_1e10_W_per_m_K2_s": {"300 K": 14, "600 K": 36, "900 K": 50}, "doping_at_that_power_factor_per_cm3": {"300 K": 8e+19, "600 K": 2e+20, "900 K": 3e+20}, "seebeck_coefficient_at_that_power_factor_microvolt_per_K": {"300 K": -131, "600 K": -145, "900 K": -170}, "gap_of_these_bands_eV": 0.49}, "ground_state": {"method": "r²SCAN+rVV10", "program": "dft", "energy_above_hull_meV_per_atom": 0, "magnetic_order": "none"}, "notes_on_the_results": {"notes": ["The bands are r²SCAN's, corrected by a fit to HSE06's own levels at 45 k-points. Near the edges the fit misses a point that is left out of it by about 9 meV, on average.", "The bands have a gap of 0.49 eV, against a gap of 0.37 eV in r²SCAN with spin–orbit coupling. HSE06 was made self-consistent on a thin k-mesh, which can widen a narrow gap by about 0.05 eV. HSE06 places f bands only roughly, so these results would be unreliable if the narrow f bands of La lay near a band edge, which this calculation doesn't tell.", "Within 0.3 eV of their bottom, the conduction bands have minima at a point near k = (0.58, 0, 0) (6 valleys) and at a point near k = (0.04, 0.04, 0.04) (one valley, shared by 2 bands, 0.04 eV higher). Here k is in the reciprocal axes of the conventional cell. Valleys with a barrier of under 15 meV between them count as one.", "The undoped crystal's own electrons and holes change the coefficient by 10 μV/K or more up to 10¹⁸ per cm³ at 600 K and up to 10¹⁹ at 900 K, and the second set's often at heavier doping and lower temperature too. Those values hang on the gap, and on giving electrons and holes the same relaxation time."]}, "run_times": {"this_property": ["r²SCAN single point, 2 runs (20 atoms): 20 s (3×3×3 k-mesh) and 44 s (5×5×5 k-mesh) on 4 vCPUs (AMD EPYC).", "r²SCAN single point with band energies, 2 runs (20 atoms, 4×4×4 k-mesh): 18 s (bands at 20 k-points) and 32 s (bands at 28 k-points) on 16 vCPUs (AMD EPYC).", "r²SCAN single point with band energies (20 atoms, 4×4×4 k-mesh, bands at 12 k-points): 56 s on 4 vCPUs (AMD EPYC).", "r²SCAN+SOC single point with band energies, 9 runs (20 atoms, 32 k-points): from 32 s (bands at 2 k-points) to 2.0 min (bands at 39 k-points) on 16 vCPUs, summing to 11 min.", "Gaussian-process model of a hybrid's correction to the bands, 4 runs: 1 to 3 s each on 4 vCPUs (Intel Xeon), summing to 8 s.", "HSE06+SOC single point with band energies, 7 runs (20 atoms, 2×2×2 k-mesh, bands at 6 k-points, light settings): 3.9 to 4.6 min each on 32 vCPUs, summing to 29 min.", "BoltzTraP2, band interpolation and Boltzmann transport (20 atoms, 26 bands, 121 irreducible k-points): 8 s on 4 vCPUs (Intel Xeon).", "BoltzTraP2, band interpolation and search for valleys (20 atoms, 26 bands, 121 irreducible k-points): 5 s on 4 vCPUs (Intel Xeon).", "Together these used 19 vCPU-hours."]}}